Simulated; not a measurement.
{"formula": "MgAu2", "space_group": "Cmcm", "property": "Mössbauer parameters", "of": {"nucleus": "197Au"}, "method": {"name": "r²SCAN", "program": "dft", "known_error": "Those of linear gold(I) were 11 to 38% too small, and those of square-planar gold(III) up to 1.9 mm/s off, most of all where the measured one is near zero."}, "notes": ["Spin–orbit coupling is left out, which can move the gradients at and beside Au. In our tests it moved some heavy elements' by next to nothing, and Bi's in Bi₂Se₃ by over half.", "The line was fitted to shifts from −1.47 to +2.45 mm/s, so one outside that range may be further off."], "structure": {"cell": {"a": 3.898, "b": 12.835, "c": 4.171}, "sites": [["Mg", "4c", 0, 0.094, 0.25], ["Au", "4c", 0, 0.4255, 0.25], ["Au", "4c", 0, 0.7533, 0.25]], "relaxed_in": "r²SCAN", "starting_structure": "a calculated one from the Materials Project"}, "values": {"sites": {"Au1": {"isomer_shift_mm_per_s": null, "quadrupole_splitting_mm_per_s": 1.44, "Vzz_1e21_V_per_m2": 12.6, "asymmetry": 0.69, "Vzz_axis": "along a"}, "Au2": {"isomer_shift_mm_per_s": null, "quadrupole_splitting_mm_per_s": 0.7, "Vzz_1e21_V_per_m2": 6.52, "asymmetry": 0.18, "Vzz_axis": "along b"}}}, "ground_state": {"method": "r²SCAN", "program": "dft", "energy_above_hull_meV_per_atom": 4, "magnetic_order": "none"}, "notes_on_the_results": {"notes": ["The parameters are for atoms at rest. Velocities are for the γ ray of 77.3 keV. The splitting has the sign of eQVzz, for the ground level's tabulated quadrupole moment Q of +547 mb (Stone, IAEA, INDC(NDS)-0833, 2021). A site's number counts its element's sites in the structure's order.", "At Au1 the isomer shift comes out as +2.53 mm/s.", "At Au2 the isomer shift comes out as +1.53 mm/s.", "By Löwdin's projections in the DFT code, Au1's d orbitals hold 9.81 electrons, and dxy + dx²−y² − (dxz + dyz)/2 − dz² is −0.01, with z along the axis of Vzz; Au2's d orbitals hold 9.79 electrons, and dxy + dx²−y² − (dxz + dyz)/2 − dz² is −0.02, with z along the axis of Vzz. These counts move charge from anions to cations, so they compare only between sites with like neighbours, and to about 0.03 electron. A positive imbalance makes Vzz more positive, but uneven p orbitals, which aren't counted, often outweigh it.", "The isomer shift is against a source in Pt, from the density at the nucleus by a straight line that is fitted to the measured shifts of 12 sites. It misses those by nearly a fifth of their range, so the shift isn't given as a value."]}, "run_times": {"this_property": ["r²SCAN single point with electric field gradients (6 atoms, 3,822 k-points): 69 s on 4 vCPUs (Intel Xeon).", "r²SCAN single point with electric field gradients on a coarser k-mesh as a check (6 atoms, 1,920 k-points): 60 s on 4 vCPUs (Intel Xeon).", "r²SCAN single point (6 atoms, 864 k-points): 23 s on 4 vCPUs (AMD EPYC).", "Together these used 10 vCPU-minutes."]}}